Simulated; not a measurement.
{"formula": "Zn2SnSiAs4", "space_group": "I-4", "property": "Seebeck coefficient against doping and temperature", "of": {"carriers": "holes"}, "method": {"name": "Boltzmann equation at a constant relaxation time, on HSE06's bands with spin–orbit coupling, as our own script fitted them to its levels and r²SCAN's", "program": "The DFT code and BoltzTraP2 26.3.1", "known_error": "In our tests on 16 doped crystals with gaps under 1 eV in r²SCAN, it missed 66 measured coefficients by 20 μV/K in the median, and nine in ten by under 70."}, "notes": ["BoltzTraP2 interpolated the bands from 277 k-points that symmetry leaves distinct, and misses further points near the edges by about 1 meV.", "Each mass is that of one parabolic band with as many holes and the same conductivity or Seebeck coefficient.", "The values without an axis are for grains of all orientations side by side.", "While one sign of carrier conducts, the coefficient depends on how the relaxation time changes with energy, and not on its length. The second set of values has scattering in proportion to the density of states, which in doped crystals missed measurements by more, nearly always falling short, and sometimes had the wrong sign.", "Doping only moves the Fermi level in the static crystal's bands, which is crude at 10²¹ per cm³. Phonon drag and polarons are left out, and whether the crystal can be so doped or so heated isn't calculated."], "values": {"net_doping_per_cm3": [1e+18, 1e+19, 1e+20, 1e+21], "seebeck_coefficient_microvolt_per_K": {"300 K": [443, 258, 111, 41], "600 K": [568, 373, 196, 79], "900 K": [642, 445, 258, 112]}, "seebeck_coefficient_with_scattering_by_density_of_states_microvolt_per_K": {"300 K": [320, 157, 57, 19], "600 K": [463, 272, 117, 37], "900 K": [538, 345, 168, 54]}, "seebeck_coefficient_by_axis_microvolt_per_K": {"a": {"300 K": [440, 256, 111, 42], "600 K": [568, 372, 196, 80], "900 K": [642, 445, 258, 112]}, "c": {"300 K": [449, 260, 111, 40], "600 K": [570, 374, 196, 77], "900 K": [642, 445, 257, 111]}}, "conductivity_over_relaxation_time_1e18_per_ohm_m_s": {"300 K": [0.062, 0.61, 5.7, 50], "600 K": [0.057, 0.57, 5.5, 49], "900 K": [0.054, 0.54, 5.3, 48]}, "conductivity_over_relaxation_time_by_axis_1e18_per_ohm_m_s": {"a": {"300 K": [0.063, 0.61, 5.7, 49], "600 K": [0.057, 0.56, 5.4, 49], "900 K": [0.054, 0.53, 5.2, 48]}, "c": {"300 K": [0.062, 0.61, 5.8, 51], "600 K": [0.058, 0.57, 5.6, 50], "900 K": [0.055, 0.55, 5.4, 49]}}, "undoped_seebeck_coefficient_microvolt_per_K": {"900 K": -382}, "undoped_seebeck_coefficient_with_scattering_by_density_of_states_microvolt_per_K": {"900 K": -700}, "undoped_seebeck_coefficient_by_axis_microvolt_per_K": {"a": {"900 K": -423}, "c": {"900 K": -280}}, "undoped_conductivity_over_relaxation_time_1e18_per_ohm_m_s": {"900 K": 0.0013}, "undoped_conductivity_over_relaxation_time_by_axis_1e18_per_ohm_m_s": {"a": {"900 K": 0.0014}, "c": {"900 K": 0.0011}}, "undoped_carriers_of_each_sign_per_cm3": {"900 K": 6900000000000000.0}, "fermi_level_below_the_valence_band_top_eV": {"300 K": [-0.05, 0.01, 0.11, 0.36], "600 K": [-0.18, -0.06, 0.08, 0.35], "900 K": [-0.34, -0.16, 0.03, 0.33]}, "conductivity_mass_in_electron_masses": {"300 K": [0.45, 0.46, 0.5, 0.57], "600 K": [0.49, 0.5, 0.51, 0.57], "900 K": [0.52, 0.52, 0.53, 0.58]}, "seebeck_mass_in_electron_masses": {"300 K": [0.68, 0.72, 0.88, 1.4], "600 K": [0.89, 0.91, 1.0, 1.4], "900 K": [1.1, 1.1, 1.1, 1.4]}, "highest_power_factor_over_relaxation_time_1e10_W_per_m_K2_s": {"300 K": 8.5, "600 K": 31, "900 K": 60}, "doping_at_that_power_factor_per_cm3": {"300 K": 1e+21, "600 K": 1e+21, "900 K": 1e+21}, "seebeck_coefficient_at_that_power_factor_microvolt_per_K": {"300 K": 41, "600 K": 79, "900 K": 112}, "with_a_coefficient_of_at_least_100_microvolt_per_K": {"highest_power_factor_over_relaxation_time_1e10_W_per_m_K2_s": {"300 K": 7.2, "600 K": 30}, "doping_at_that_power_factor_per_cm3": {"300 K": 1e+20, "600 K": 6e+20}, "seebeck_coefficient_at_that_power_factor_microvolt_per_K": {"300 K": 101, "600 K": 100}}, "gap_of_these_bands_eV": 1.31}, "structure": {"cell": {"a": 5.733, "c": 11.356}, "sites": [["Zn", "2a", 0, 0, 0], ["Zn", "2c", 0, 0.5, 0.25], ["Sn", "2b", 0, 0, 0.5], ["Si", "2d", 0, 0.5, 0.75], ["As", "8g", 0.2297, 0.2454, 0.8672]], "relaxed_in": "r²SCAN", "starting_structure": "a calculated one from the Open Quantum Materials Database"}, "ground_state": {"method": "r²SCAN", "program": "dft", "energy_above_hull_meV_per_atom": 7, "magnetic_order": "none"}, "notes_on_the_results": {"notes": ["The bands are r²SCAN's, corrected by a fit to HSE06's own levels at 51 k-points. Near the edges the fit misses a point that is left out of it by about 2 meV, on average.", "The bands have a gap of 1.31 eV, against a gap of 0.88 eV in r²SCAN with spin–orbit coupling.", "Within 0.3 eV of their top, the valence bands have maxima at Γ (one valley) and at Γ (one valley, 0.04 eV lower).", "The undoped values hang on the gap, and the coefficient above all on the assumption that electrons and holes have the same relaxation time. At 900 K they hold only for a perfect crystal, since a real one's defects can outnumber so few carriers. At 300 and 600 K the gap is too wide for the sums to give them.", "The highest power factor is sought among the dopings of 10¹⁷ to 10²¹ per cm³ that give the coefficient the carriers' own sign, and leave the Fermi level within 0.5 eV of the gap. At 300, 600 and 900 K it is still rising at one of those limits. At 300 and 600 K its coefficient is under 100 μV/K in size, so the carriers' own conduction of heat would leave a poor thermoelectric.", "The remaining notes are on the crystal's structure and ground state.", "At its size, the gap in r²SCAN is typically 20 to 40% too narrow, by our tests, and can be under half the real one."]}, "run_times": {"this_property": ["r²SCAN+SOC single point with band energies, 9 runs (8 atoms, 5×5×5 k-mesh): from 11 s (bands at 2 k-points) to 29 s (bands at 76 k-points) on 16 vCPUs (AMD EPYC), summing to 3.0 min.", "Gaussian-process model of a hybrid's correction to the bands, 3 runs: 1 to 2 s each on 4 vCPUs (AMD EPYC), summing to 4 s.", "HSE06+SOC single point with band energies, 2 runs (8 atoms, 16 k-points, light settings): 3.5 min (bands at 20 k-points) and 5.3 min (bands at 26 k-points) on 16 vCPUs (AMD EPYC).", "BoltzTraP2, band interpolation and Boltzmann transport (8 atoms, 14 bands, 277 irreducible k-points): 13 s on 4 vCPUs (AMD EPYC).", "BoltzTraP2, band interpolation and search for valleys (8 atoms, 14 bands, 277 irreducible k-points): 11 s on 4 vCPUs (AMD EPYC).", "Together these used 3.2 vCPU-hours."]}}